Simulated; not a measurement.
{"formula": "InAsO4", "space_group": "I4_1/amd", "property": "lattice thermal conductivity", "of": {"temperature_K": 600}, "method": {"name": "the phonons' Boltzmann equation with three-phonon, four-phonon and isotope scattering, and wave-like tunnelling between branches, on forces from r²SCAN", "program": "The DFT code, phono3py 4.13 and FourPhonon 1.3, with our own scripts for the force constants", "known_error": "In our test of r²SCAN near 300 K on 7 crystals with such strongly damped phonons, it was typically a factor of 1.4 from the measured value, and mostly too low."}, "notes": ["The crystal is taken as perfectly ordered, and any mixing of its elements on one kind of site, as in a solid solution, would usually lower the conductivity, and greatly if their masses differ widely.", "The conductivity is a mean over directions, for the perfect lattice as it is at 0 K, whether or not that survives to this temperature.", "The force constants were fitted to the forces in 76 randomly displaced supercells, with Born charges found by perturbation theory with r²SCAN.", "The strongest bonds set the cubic forces' share, which says little of a loosely held atom.", "The carriers' medians are weighted by the heat that each mode carries, and that of the free path needn't be the product of the other two. These medians follow whichever modes still carry the heat, so more scattering can raise them.", "Branches are counted from the lowest at each wavevector.", "The phonons' mesh has 686 wavevectors, and a listed mode's share of the heat is that of all its equivalent wavevectors together. The modes nearest Γ also stand for the longer waves that the mesh misses, so their shares, and those of the lowest frequencies, depend on the mesh. The four-phonon rates are sampled at random, so the lifetime and share of a mode that is scattered mostly that way can be far off.", "Tunnelling between branches is in the conductivity, and is left out of the shares of the heat and of the medians.", "Wavevectors q are in the reciprocal axes of the conventional cell.", "The remaining notes are on the crystal's structure and ground state.", "The gap in r²SCAN is typically 20 to 30% too narrow, by our tests."], "caution": "Some of these results are doubtful; see the notes after them.", "values": {"conductivity_W_per_m_K": 3.2, "conductivity_by_axis_W_per_m_K": {"a": 3.0, "b": 3.0, "c": 3.8}, "isotopically_pure_conductivity_W_per_m_K": 3.2, "conductivity_in_100_nm_grains_W_per_m_K": 2.8, "conductivity_by_axis_within_one_100_nm_grain_W_per_m_K": {"a": 2.6, "b": 2.6, "c": 3.3}, "frequency_below_which_heat_is_carried_in_100_nm_grains_cm-1": {"50%": 89, "90%": 257}, "percent_of_heat_by_the_lowest_three_branches_in_100_nm_grains": 60, "lattice_thermal_diffusivity_mm2_per_s": 1.0, "isochoric_heat_capacity_MJ_per_m3_K": 3.11, "heat_carriers": {"median_free_path_nm": 8.1, "median_speed_km_per_s": 3.0, "median_lifetime_ps": 2.2, "percent_of_heat_capacity_that_carries_half_the_heat": 1.4}, "frequency_below_which_heat_is_carried_cm-1": {"50%": 79, "90%": 231}, "percent_of_heat_by_frequency_cm-1": {"0 to 50": 24, "50 to 100": 38, "100 to 150": 18, "150 to 200": 9, "200 to 250": 2, "250 to 300": 2, "300 to 350": 1, "350 to 400": 1, "over 400": 5}, "percent_of_heat_by_branch": {"1": 28, "2": 19, "3": 18, "4": 4, "5": 3, "6": 5, "7 to 36": 23}, "modes_that_carry_the_most_heat": [{"branch": 1, "at": "q = (1/7, 0, 0)", "equivalent_wavevectors": 4, "frequency_cm-1": 15, "speed_km_per_s": 2.1, "lifetime_ps": 93, "percent_of_heat": 4.6}, {"branch": 3, "at": "q = (1/7, 0, 1/7)", "equivalent_wavevectors": 8, "frequency_cm-1": 72, "speed_km_per_s": 6.9, "lifetime_ps": 4.2, "percent_of_heat": 4.1}, {"branch": 3, "at": "q = (0, 0, 1/7)", "equivalent_wavevectors": 2, "frequency_cm-1": 61, "speed_km_per_s": 7.7, "lifetime_ps": 9.4, "percent_of_heat": 3.6}, {"branch": 3, "at": "q = (1/7, 0, 0)", "equivalent_wavevectors": 4, "frequency_cm-1": 44, "speed_km_per_s": 6.3, "lifetime_ps": 7.0, "percent_of_heat": 3.0}, {"branch": 1, "at": "q = (1/7, 0, 1/7)", "equivalent_wavevectors": 8, "frequency_cm-1": 30, "speed_km_per_s": 3.0, "lifetime_ps": 12, "percent_of_heat": 2.3}, {"branch": 2, "at": "q = (1/7, 0, 1/7)", "equivalent_wavevectors": 8, "frequency_cm-1": 40, "speed_km_per_s": 3.8, "lifetime_ps": 6.4, "percent_of_heat": 1.9}, {"branch": 2, "at": "q = (1/7, 0, 0)", "equivalent_wavevectors": 4, "frequency_cm-1": 23, "speed_km_per_s": 3.4, "lifetime_ps": 15, "percent_of_heat": 1.9}, {"branch": 3, "at": "q = (1/7, 1/7, 0)", "equivalent_wavevectors": 4, "frequency_cm-1": 53, "speed_km_per_s": 5.3, "lifetime_ps": 6.4, "percent_of_heat": 1.7}], "heat_capacity_weighted_anharmonic_linewidth_percent_of_frequency": 5.4, "cubic_forces_at_classical_thermal_displacements_percent_of_harmonic": 20, "four_phonon_percent_of_heat_carrying_phonons_scattering": 15, "tunnelling_percent_of_conductivity": 19}, "structure": {"origin_choice": 2, "cell": {"a": 6.836, "c": 6.202}, "sites": [["In", "4a", 0, 0.75, 0.125], ["As", "4b", 0, 0.25, 0.375], ["O", "16h", 0, 0.0659, 0.1934]], "relaxed_in": "r²SCAN", "starting_structure": "a calculated one from the Alexandria database"}, "ground_state": {"method": "r²SCAN", "program": "dft", "energy_above_hull_meV_per_atom": 36, "magnetic_order": "none"}, "notes_on_the_results": {"notes": ["The conductivity would be 17% higher without four-phonon scattering, and 1% higher in the relaxation-time approximation.", "Our own correction for the longest sound waves, which phono3py's mesh samples poorly, gives 10% of the conductivity.", "The grains' walls are taken to scatter every phonon. The conductivity in grains includes 0.63 W/(m K) of tunnelling, which was calculated again with the walls' scattering added to the modes' widths. The values by axis within one grain include tunnelling.", "Tunnelling isn't calculated again for the mean values without four-phonon scattering and with one isotope of each element, but is held at 0.63 W/(m K).", "By the fitted force constants, the lowest optical mode at Γ is 75 cm⁻¹, moving the atoms mostly perpendicular to c, with 100% of its kinetic energy on O; and the lowest mode of the waves that double the cell, at the zone-boundary point q = (0, 0, 1), is 71 cm⁻¹, moving the atoms mostly perpendicular to c, with 58% of its kinetic energy on In, 25% on As and 18% on O. A mode can be low because its atoms are heavy, so these shares needn't show which atom is held most loosely.", "At 600 K its phonons are strongly damped. Heat then also shifts their frequencies, which is left out, and can change the value by a third or more.", "A separate calculation of its harmonic spectrum, by frozen waves, found no imaginary mode at its own wavevectors.", "The remaining notes are on the crystal's structure and ground state.", "The crystal lies 36 meV per atom above another structure of this formula, one from our own calculations in space group Pbcn."]}, "run_times": {"this_property": ["Drawing of randomly displaced supercells: 1 s on 4 vCPUs (AMD EPYC).", "r²SCAN single point, 42 runs: from 10 s (48 atoms, 4 k-points) to 33 s (60 atoms, 6 k-points) on 4 vCPUs (Intel Xeon), summing to 16 min.", "r²SCAN single point, 38 runs: from 4 s (48 atoms, 12 k-points) to 20 s (60 atoms, 12 k-points) on 16 vCPUs, summing to 7.0 min.", "r²SCAN DFPT permittivity and Born charges with their ground state (12 atoms, 5×5×5 k-mesh, further k-points of its own for the field's response): 19 s on 16 vCPUs (Intel Xeon).", "phono3py and FourPhonon, phonon Boltzmann transport with three-phonon scattering and randomly sampled four-phonon processes, after a fit of force constants to given forces (12 atoms, 686 three-phonon q-points): 2.7 min on 16 vCPUs (AMD EPYC).", "Together these used 3.7 vCPU-hours."]}}